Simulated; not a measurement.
{"formula": "Rb2ReO2F4", "space_group": "Cmc2_1", "property": "electric field gradients and quadrupole couplings", "method": {"name": "r²SCAN", "program": "dft", "known_error": "In our tests on 74 crystals, none a known magnet or with a U, 83 quadrupole couplings lay typically 10% from the measured ones, but small ones can be far off, and in four salts with nearly degenerate d orbitals Fe's Mössbauer splittings were mostly 1.6 to 3 times too large."}, "notes": ["The gradients are for atoms at rest. Vzz is the tensor's principal value of largest size. A coupling is the size of eQVzz/h, for the isotope's tabulated quadrupole moment Q (Stone, IAEA, INDC(NDS)-0833, 2021). A site's number counts its element's sites in the structure's order. The gradients are calculated with harder PAW data than usual, which can change the gradients at elements other than Re by about a tenth.", "Spin–orbit coupling is left out, which can move the gradients at and beside Re. In our tests it moved some heavy elements' by next to nothing, and Bi's in Bi₂Se₃ by over half.", "The gradients are those of the magnetic state, whose order, uneven filling of the orbitals or slight distortion can give a site a gradient or an asymmetry that the structure's symmetry forbids. Where it makes a site's atoms differ, the largest is given. An NQR line leaves out the hyperfine field of that order, which would split it.", "The remaining notes are on the crystal's structure and ground state.", "The magnetic orders were compared without spin–orbit coupling, which is strong on Re, and can change which is lowest.", "r²SCAN can choose the wrong magnetic order, or give one to a crystal that really has none."], "caution": "Some of these results are doubtful; see the notes after them.", "values": {"sites": {"Rb1": {"Vzz_1e21_V_per_m2": 1.5, "asymmetry": 0.18, "isotope": "87Rb", "quadrupole_coupling_size_MHz": 4.84, "highest_NQR_line_MHz": 2.43}, "Rb2": {"Vzz_1e21_V_per_m2": -2.33, "asymmetry": 0.29, "isotope": "87Rb", "quadrupole_coupling_size_MHz": 7.52, "highest_NQR_line_MHz": 3.81}, "Re": {"Vzz_1e21_V_per_m2": 16.6, "asymmetry": 0.82, "Vzz_axis": "along b (towards a neighbouring F)", "isotope": "187Re", "quadrupole_coupling_size_MHz": 777, "highest_NQR_line_MHz": 212}, "O": {"Vzz_1e21_V_per_m2": -1.76, "asymmetry": 0.76, "isotope": "17O", "quadrupole_coupling_size_MHz": 1.09, "highest_NQR_line_MHz": 0.3}, "F1": {"Vzz_1e21_V_per_m2": 11.4, "asymmetry": 0.21}, "F2": {"Vzz_1e21_V_per_m2": 12.0, "asymmetry": 0.41}, "F3": {"Vzz_1e21_V_per_m2": 8.72, "asymmetry": 0.34}}}, "structure": {"cell": {"a": 5.979, "b": 14.288, "c": 7.069}, "sites": [["Rb", "4a", 0, 0.0504, -0.008], ["Rb", "4a", 0, 0.2721, 0.5], ["Re", "4a", 0, 0.3848, 0.9736], ["O", "8b", 0.2366, 0.3864, 0.8319], ["F", "4a", 0, 0.2473, 0.9753], ["F", "4a", 0, 0.4817, 0.5098], ["F", "8b", 0.2129, 0.3749, 0.1955]], "relaxed_in": "r²SCAN", "starting_structure": "a guess, made by putting other elements into another crystal's structure, and relaxing or resizing it with learned potentials"}, "ground_state": {"method": "r²SCAN", "program": "dft", "energy_above_hull_meV_per_atom": 0, "magnetic_order": "antiferromagnetic", "kind_of_order_is_decided_in_this_method": false}, "notes_on_the_results": {"notes": ["By Löwdin's projections, Re's d orbitals hold 4.53 electrons, and dxy + dx²−y² − (dxz + dyz)/2 − dz² is −0.07, with z along the axis of Vzz. These counts move charge from anions to cations, so they compare only between sites with like neighbours, and to about 0.03 electron. A positive imbalance makes Vzz more positive, but uneven p orbitals, which aren't counted, often outweigh it.", "Where the asymmetry is near 1, Vzz's sign and axis say little.", "The remaining notes are on the crystal's structure and ground state.", "The magnetic order is undecided, since the lowest states are too close to rank with confidence.", "The gap depends on the order: in r²SCAN and on the same k-points, another state, with a net moment of 1.0 μB per formula unit, has a gap that is 0.13 eV narrower.", "Without a U, the gap in r²SCAN of a compound with moments on an open d shell can be several times too narrow."]}, "run_times": {"this_property": ["r²SCAN single point with electric field gradients (18 atoms, 160 k-points, spin-polarised, 800 eV cutoff): 96 s on 16 vCPUs (AMD EPYC).", "r²SCAN single point (18 atoms, 160 k-points, spin-polarised): 60 s on 16 vCPUs (Intel Xeon).", "Together these used 42 vCPU-minutes."]}}